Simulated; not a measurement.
{"formula": "CaYGaO4", "space_group": "Pnma", "property": "relaxed structure and formation energy", "method": {"name": "r²SCAN", "program": "dft", "known_error": "On oxides and halides in our tests, it missed measured formation enthalpies by 0.07 eV per atom and volumes by 1% on average. Its competing phases and elements may have used any of our builds. Put on one zero, their energies agreed within 0.13 meV per atom in nine of ten, but about one magnetic run in fifty ended in another state."}, "notes": ["A learned potential took the relaxation's first steps, and DFT finished it. No distortion of lower symmetry was looked for, except any that an order of spins or orbitals brings, so the crystal may be unstable against one.", "The hull is built from a list of measured and predicted phases of these elements, in the same method. Most of those were relaxed by a learned potential and then loosely by DFT, which in a few left the potential's cell as it was.", "In our tests the cohesive energies of 22 transition metals missed by 0.4 eV per atom on average, and a compound carries its elements' errors in proportion.", "A label such as O1 counts that element's sites, in the structure's order.", "The formation energy is relative to fcc Ca, hcp Y (ferromagnetic in r²SCAN, unlike the real metal; the moments lower that metal by about 40 meV per Y atom), α-Ga and O₂ molecules.", "Our list of phases has no other structure of this formula, so none was compared.", "The gap in r²SCAN is typically 20 to 30% too narrow, by our tests."], "structure": {"cell": {"a": 11.355, "b": 6.56, "c": 5.284}, "sites": [["Ca", "4a", 0, 0, 0], ["Y", "4c", 0.2221, 0.25, 0.497], ["Ga", "4c", 0.4032, 0.25, 0.941], ["O", "4c", 0.0525, 0.25, 0.7068], ["O", "4c", 0.3994, 0.25, 0.2826], ["O", "8d", 0.1699, 0.5323, 0.2713]], "relaxed_in": "r²SCAN", "before_relaxation": {"source": "a calculated one from the Materials Cloud three-dimensional crystals database, as copied in the data set Massive Atomic Diversity", "space_group": "Pnma", "cell": {"a": 11.301, "b": 6.526, "c": 5.262}, "sites": [["Ca", "4a", 0, 0, 0], ["Y", "4c", 0.2221, 0.25, 0.4972], ["Ga", "4c", 0.4029, 0.25, 0.9414], ["O", "4c", 0.0532, 0.25, 0.7082], ["O", "4c", 0.3994, 0.25, 0.2853], ["O", "8d", 0.1706, 0.5308, 0.2694]]}}, "values": {"formation_energy_eV_per_atom": -3.1, "energy_above_hull_meV_per_atom": 0, "cohesive_energy_eV_per_atom": 6.02, "band_gap_eV": 4.31, "gap_is_direct": true, "least_direct_gap_eV": 4.31, "density_g_per_cm3": 4.43, "volume_Å3_per_atom": 14.06, "magnetic_order": "none", "dimensions_of_bonding": 3, "is_polar": false, "nearest_neighbours_Å": {"Ga–O": 1.81, "Y–O": 2.22, "Ca–O": 2.31}, "neighbours": {"Ca": "6 O (2 at 2.31, 2 at 2.33 and 2 at 2.41 Å) [CaO₆ octahedron, angles 75 to 105°]", "Y": "6 O at 2.22 to 2.38 Å [YO₆ octahedron, angles 74 to 109°]", "Ga": "4 O (1 at 1.81, 1 at 1.87 and 2 at 1.88 Å) [GaO₄ tetrahedron, angles 99 to 118°]", "O1": "1 Ga at 1.87 Å, 1 Y at 2.22 Å and 2 Ca at 2.33 Å", "O2": "1 Ga at 1.81 Å, 2 Ca at 2.31 Å and 1 Y at 2.31 Å", "O3": "1 Ga at 1.88 Å, 2 Y at 2.28 and 2.38 Å and 1 Ca at 2.41 Å"}, "shortest_distances_of_other_pairs_Å": {"Ca–Ga": 3.05, "Y–Ga": 3.12, "Ca–Ca": 3.28, "Ca–Y": 3.56, "Ga–Ga": 4.0}, "lowest_mixture_of_other_formulas": [{"formula": "Y3Ga5O12", "space_group": "Ia-3d", "share_of_atoms": 0.571, "formation_energy_eV_per_atom": -2.82, "structure_is_from": "the Materials Project"}, {"formula": "CaO", "space_group": "Fm-3m", "share_of_atoms": 0.286, "formation_energy_eV_per_atom": -3.219, "structure_is_from": "the Materials Project"}, {"formula": "Y2O3", "space_group": "Ia-3", "share_of_atoms": 0.143, "formation_energy_eV_per_atom": -3.871, "structure_is_from": "the Materials Project"}], "energy_above_that_mixture_meV_per_atom": -16}, "notes_on_the_results": {"notes": ["Through its 6 O, Ca shares edges with 2 Ca, 2 Y and 2 Ga, and corners with 4 Y and 2 Ga. Through its 6 O, Y shares edges with 2 Ca and 1 Ga, and corners with 4 Ca, 4 Y (Y–O–Y 132°) and 4 Ga. Through its 4 O, Ga shares edges with 2 Ca and 1 Y, and corners with 2 Ca and 4 Y.", "The relaxed crystal is itself among the listed phases, one built by analogy with a form of CaLaGaO₄.", "No moments survive from a start with parallel spins.", "The band gap is direct, at Γ. The valence bands are as high at the zone-boundary point k = (0.5, 0, 0.5), to within 0.01 eV. Here k is in the reciprocal axes of the conventional cell."]}, "run_times": {"relaxation_and_ground_state": ["The learned potential PET-MAD, first guess at the structure, which DFT may not use (28 atoms): 17 s on 4 vCPUs (AMD EPYC).", "r²SCAN single point, 2 runs (28 atoms): 34 s (108 k-points) and 36 s (24 k-points, spin-polarised) on 4 vCPUs (Intel Xeon 6975P-C).", "r²SCAN relaxation (28 atoms, 24 k-points, 5 steps): 32 s on 4 vCPUs (Intel Xeon Platinum 8488C).", "r²SCAN single point with band energies (28 atoms, 24 k-points, bands at 55 k-points): 17 s on 16 vCPUs (AMD EPYC).", "r²SCAN single point with band energies (28 atoms, 24 k-points, bands at 15 k-points): 17 s on 4 vCPUs (AMD EPYC).", "Together these used 14 vCPU-minutes."]}}